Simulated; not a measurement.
{"formula": "K2CO3", "space_group": "C2/c", "property": "effective masses", "method": {"name": "r²SCAN without spin–orbit coupling or phonons, as the bare bands' conductivity masses, averaged over each edge's carriers at 300 K", "program": "The DFT code and BoltzTraP2 26.3.1", "known_error": "We have no test on bands as narrow as its holes', whose masses depend strongly on the functional, and whose real carriers often hop as small polarons, while in our tests the electrons' masses of 12 semiconductors were 8% off HSE06's."}, "notes": ["A carrier's mass is the harmonic mean over directions.", "The distance to the next band is the least at one k-point, among the states within 0.1 eV of the edge.", "Values are capped at 50 mₑ. A heavier mass is only rough, and the interpolation's noise can make it far too light.", "The remaining notes are on the crystal's structure and ground state.", "The gap in r²SCAN is typically 20 to 30% too narrow, by our tests."], "values": {"electron_mass_mₑ": 0.6, "electron_masses_by_direction_mₑ": {"at 17° from the normal to the ab plane": 0.52, "at 17° from a": 0.64, "along b": 0.65}, "electron_density_of_states_mass_mₑ": 0.6, "effective_density_of_conduction_states_at_300_K_per_cm3": 1.2e+19, "conduction_bottom_at": "Γ", "distance_to_the_next_conduction_band_eV": 1.55, "hole_mass_mₑ": 6.3, "hole_masses_by_direction_mₑ": {"along a": 4.0, "along b": 4.7, "normal to the ab plane": "over 50"}, "hole_density_of_states_mass_mₑ": 10, "effective_density_of_valence_states_at_300_K_per_cm3": 8.3e+20, "valence_top_at": "Γ", "distance_to_the_next_valence_band_eV": 0.0}, "structure": {"cell": {"a": 5.592, "b": 10.033, "c": 6.752, "beta": 100.83}, "sites": [["K", "4a", 0, 0, 0], ["K", "4e", 0, 0.3344, 0.25], ["C", "4e", 0, 0.6681, 0.25], ["O", "4e", 0, 0.7969, 0.25], ["O", "8f", 0.1719, 0.3959, 0.6872]], "relaxed_in": "r²SCAN", "starting_structure": "a calculated one from the Materials Project"}, "ground_state": {"method": "r²SCAN", "program": "dft", "energy_above_hull_meV_per_atom": 0, "magnetic_order": "none"}, "notes_on_the_results": {"notes": ["Holes, whose edge lies at Γ: 3.99 mₑ along a, 4.65 along b and 100 normal to the ab plane, with a harmonic mean of 6.31. Their density-of-states mass, with all bands and valleys, is 10.3 mₑ. At the edge's own wavevector, the next band lies 0.02 eV lower. Among the states within 0.1 eV of the edge, that vertical distance falls to zero."]}, "run_times": {"this_property": ["r²SCAN single point with band energies, 5 runs (12 atoms, 48 k-points): from 5 s (bands at 93 k-points) to 14 s (bands at 320 k-points) on 16 vCPUs (AMD EPYC), summing to 45 s.", "BoltzTraP2, band interpolation and Boltzmann transport (12 atoms, 3 bands, 423 irreducible k-points): 6 s on 4 vCPUs (AMD EPYC).", "Together these used 12 vCPU-minutes."]}}